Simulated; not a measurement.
{"formula": "IrAl", "space_group": "Pm-3m", "property": "the formation energy and the cohesive energy", "method": {"name": "the RPA on formation and cohesion, starting from the crystal as relaxed in r²SCAN", "program": "VASP 6.6.1", "as_run": ["VASP calculated the energy by the RPA, with exact exchange, on r²SCAN's orbitals, for the structure that r²SCAN relaxed, and moved no atom."], "by_quantity": ["formation energy, cohesive energy: RPA"], "in_general": "Exact exchange plus correlation in the random-phase approximation (RPA), on r²SCAN's orbitals, for the relaxed crystal, its elements and most free atoms, without vibrations. It takes metals and magnets. In our tests it missed 41 measured formation enthalpies by 0.05 eV per atom on average, and r²SCAN by 0.07. Twelve light insulators' cohesive energies were 0.1 to 0.4 eV per atom below the measurements in Goldzak et al. (2022). VASP gives the exchange and correlation energies. In a second check, our DFT code repeats them for the crystal and most elements, but no free atom. Our own scripts combine and extrapolate runs with several cutoffs, k-meshes, boxes and frozen cores.", "caveats": ["The error is judged from the changes with the k-mesh and from tests against a second program. The cohesive energy's error also has an allowance for the free atoms, which is largest, and partly a guess, for an open d shell. Both errors leave out the RPA's own error.", "The RPA's orbitals, r²SCAN's and not PBEsol's, were chosen here partly because they matched measured energies and volumes slightly better, in tests that may have included this crystal."]}, "notes": ["VASP calculated the energy by the RPA, with exact exchange, on r²SCAN's orbitals, for the structure that r²SCAN relaxed, and moved no atom.", "The exact exchange has a correction for the frozen outer core of Al, from separate runs with and without those shells in the valence.", "The error is judged from the changes with the k-mesh and from tests against a second program. The cohesive energy's error also has an allowance for the free atoms, which is largest, and partly a guess, for an open d shell. Both errors leave out the RPA's own error. Between two forms of one formula the elements cancel, which usually leaves an error of 0.01 to 0.025 eV per atom. The calculations went as far as 216 k-points for IrAl, with reduced cutoffs on the finest mesh."], "structure": {"cell": {"a": 2.993}, "sites": [["Ir", "1a", 0, 0, 0], ["Al", "1b", 0.5, 0.5, 0.5]], "relaxed_in": "r²SCAN", "starting_structure": "a calculated one from the Open Quantum Materials Database"}, "values": {"formation_energy_by_the_RPA_in_eV_per_atom": -0.99, "cohesive_energy_by_the_RPA_in_eV_per_atom": 6.22}, "notes_on_the_results": {"notes": ["Formation energy by the RPA: −0.99 ± 0.03 eV per atom, from fcc Ir (space group Fm-3m) and fcc Al (space group Fm-3m), whose energies were found beforehand. Solid Ir and Al are as r²SCAN+rVV10 relaxed them.", "r²SCAN itself gives a formation energy of −1.037 eV per atom.", "Cohesive energy by the RPA: 6.22 ± 0.14 eV per atom, from free atoms, without zero-point motion. For comparison, it gives 7.2 ± 0.3 for fcc Ir and 3.22 for fcc Al, in eV per atom.", "r²SCAN itself gives a cohesive energy of 6.39 eV per atom. All of these leave out spin–orbit coupling, which lowers a free atom of Ir, whose shell is open. That alone would make a measured cohesive energy lower, by up to about 0.37 eV per atom."], "on_the_method": {"uncertainty_of_the_calculation": {"formation energy": "0.03 eV per atom", "cohesive energy": "0.14 eV per atom"}}}, "run_times": {"this_calculation": ["Choice of k-meshes: 1 s on 4 vCPUs (AMD EPYC).", "VASP, r²SCAN ground state (2 atoms, 24×24×24 k-mesh): 43 s on 16 vCPUs (AMD EPYC).", "VASP, RPA@r²SCAN total energy with its ground state (2 atoms, 4×4×4 k-mesh, 400 eV cutoff, all bands, 267 eV response cutoff): 1.8 min on 16 vCPUs (AMD EPYC).", "VASP, EXX@r²SCAN energy with its ground state, 2 runs (2 atoms, 4×4×4 k-mesh): 19 to 50 s each on 16 vCPUs.", "VASP, RPA@r²SCAN total energy at reduced cutoffs with its ground state, 3 runs (2 atoms, 320 eV cutoff, bands to 220 eV, 150 eV response cutoff): from 44 s (4×4×4 k-mesh) to 99 s (6×6×6 k-mesh) on 16 vCPUs (AMD EPYC), summing to 3.3 min.", "Together these used 1.8 vCPU-hours."]}}